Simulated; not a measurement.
{"formula": "CoS2", "space_group": "Pa-3", "property": "relaxed structure and ground state", "method": {"name": "r²SCAN-L", "program": "VASP 6.6.1", "in_general": "The crystal is relaxed with density functional theory in VASP, a plane-wave PAW code, using r²SCAN-L, a meta-GGA functional that takes the density's Laplacian in place of the orbitals' kinetic energy, with spin. DFT starts from a learned potential's guess (PET-MAD or PET-OMat) where that lies near the starting structure, and from the starting structure too where the guess goes far. A few collinear magnetic orders are tried wherever a moment survives, and the relaxation keeps the starting symmetry unless such an order lowers it. All this is at 0 K, for perfectly ordered crystals, without zero-point energy, spin–orbit coupling, a Hubbard U or long-range dispersion forces. VASP gives the energies, forces and stresses, and our own optimiser moves the atoms and the cell, with the stress corrected for the finite cutoff. With moments it converges badly in VASP at these settings. In our tests on 16 small magnets a tenth of its runs failed, and only four crystals had a result after four or more hours on 16 CPUs. Four elements that it doesn't take here converged in it to energies that seem too low by over 0.1 eV per atom, and a compound could do the same.", "caveats": ["The ground state's runs didn't search the filling of the open d or f shell, so a state of lower energy, perhaps with a gap, may have been missed.", "In our tests this functional took one or more elements, which it isn't run on, to energies that seem too low by over 0.1 eV per atom. A compound could do the same."]}, "structure": {"cell": {"a": 5.544}, "sites": [["Co", "4a", 0, 0, 0], ["S", "8c", 0.3896, 0.3896, 0.3896]], "relaxed_in": "r²SCAN-L", "starting_structure": "a measured one from the Crystallography Open Database", "before_relaxation": {"space_group": "Pa-3", "cell": {"a": 5.538}, "sites": [["Co", "4a", 0, 0, 0], ["S", "8c", 0.3899, 0.3899, 0.3899]]}}, "values": {"volume_Å3_per_atom": 14.2, "density_g_per_cm3": 4.8, "formation_energy_eV_per_atom": -0.455, "band_gap_eV": 0.0, "magnetic_order": "ferromagnetic", "net_spin_moment_μB_per_formula_unit": 1.0, "largest_atomic_spin_moment_μB": 0.98}, "measured": ["Measured at an unlisted temperature: a = 5.538 Å (Nowack et al., Acta Crystallographica B, 1991; COD 9007682). The relaxed volume is 0.3% larger. In the measured cell, the relaxed fractional coordinates put every atom within 0.01 Å of its measured place."], "notes_on_the_results": {"notes": ["Relaxed CoS₂: space group Pa-3, 12 atoms in the primitive cell, 14.20 Å³ per atom, 4.80 g/cm³", "Neighbours: Co has 6 S at 2.33 Å [CoS₆ octahedron, angles 86 to 94°]. S has 1 S at 2.12 Å and 3 Co at 2.33 Å. The shortest Co–Co distance is 3.92 Å.", "Formation energy: −0.455 eV per atom, from ferromagnetic fcc Co (space group Fm-3m, not its usual form) and orthorhombic S₈ (space group Fddd).", "Magnetism: ferromagnetic, with a net moment of 1.00 μB per formula unit (μ₀M = 0.274 T). The moments within atomic spheres, whose radii are about 0.4 of each atom's shortest bond and so grow with it, are Co 0.98 μB.", "This is the lowest state found from 13 collinear starts. On the structure relaxed from parallel spins, rougher runs with fewer k-points give the states these energies in meV per Co, by the share of Co–Co pairs that are opposed: parallel, 0; 1/4 at 3.92 Å and half at 5.54 Å, +46; 1/3 at 3.92 Å and 1/3 at 5.54 Å, +51; 2/3 at 3.92 Å and none at 5.54 Å, +83. With each relaxed and with the full k-points, the best other state of short period lies 69 meV per Co higher. An order that turns over less often, as with two layers up and two down, or unevenly, as with one spin in four, lies closer to parallel spins, at +46 meV per Co with the full k-points, but isn't counted as the best other state. The list leaves out further states, from +84 up.", "The Co ions lie on a symmetry axis with their d level partly filled, and no run started from a Jahn–Teller distortion that alternates from ion to ion. So r²SCAN-L could have missed a gap that needs such a distortion, or an order of the orbitals or charges.", "Band gap (r²SCAN-L): none, so it is a metal. The density of states at the Fermi level, averaged over about 0.1 eV, is 0.34 per eV per atom. Its spin polarisation is 100%, in favour of the majority spin. It is a half-metal: the minority spin has a gap of 1.66 eV, with the Fermi level 1.22 eV above the gap's lower edge."]}, "run_times": {"this_calculation": ["VASP, r²SCAN-L single point, 4 runs (12 atoms, light settings): from 93 s (128 k-points) to 4.1 min (128 k-points, spin-polarised) on 4 vCPUs, summing to 11 min.", "VASP, r²SCAN-L single point, 13 runs (spin-polarised): from 3.5 min (12 atoms, 128 k-points, light settings) to 55 min (24 atoms, 144 k-points) on 16 vCPUs, summing to 2.8 h.", "The learned potential PET-OMat, finite-difference Hessian to precondition DFT's relaxation, 5 runs: from 8 s (12 atoms) to 14 s (24 atoms) on 4 vCPUs (AMD EPYC), summing to 51 s.", "VASP, r²SCAN-L relaxation, 2 runs (12 atoms, spin-polarised): 5.8 min (128 k-points, 4 steps) and 41 min (108 k-points, 11 steps) on 16 vCPUs.", "VASP, r²SCAN-L relaxation, 3 runs (spin-polarised): from 12 min (12 atoms, 250 k-points, 3 steps) to 27 min (24 atoms, 144 k-points, 3 steps) on 32 vCPUs, summing to 63 min.", "VASP, r²SCAN-L single point with band energies (12 atoms, 250 k-points, bands at 78 k-points, spin-polarised): 5.3 min on 16 vCPUs (Intel Xeon).", "Together these used 93 vCPU-hours."]}}